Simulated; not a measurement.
{"formula": "SrRuSn3", "space_group": "I4mm", "property": "optical response and colour of a metal", "method": {"name": "r²SCAN", "program": "dft", "known_error": "In our tests on 21 metals, its reflectance near 633 nm missed the measured one by 4 percentage points in the median, but by 19 to 28 in copper, TiN and AuAl₂, and in an earlier test by 38 in VN."}, "notes": ["The spectrum is that of independent particles, without local fields or spin–orbit coupling. The free electrons' damping isn't calculated, but taken as 0.1 eV. The transitions between bands are smeared by 0.1 eV, and their lifetimes, which would smooth peaks and dips, are left out.", "A reflectance is a flat surface's at normal incidence, and the colour is that of its mirror reflection in daylight. They and ε are means over polarisations. The film is free-standing and has that mean ε, and the sunlight is AM1.5G. The sphere is far smaller than the wavelength, and a value for a range is a mean over photon energy. The dip is the lowest clear local minimum from 390 to 750 nm, and its place is only rough.", "The lowest plasmon is taken as the first energy at which ε₁ rises through zero with an ε₂ under 2, or under 5 if that zero is sharp. The strongest peak of energy loss can lie far higher. Over 8 eV ε₁ often grazes zero, so the plasmon can be many eV wide, and another zero could have counted. Its energy hasn't been tested against measurement."], "values": {"unscreened_plasma_energy_of_free_electrons_eV": 3.66, "least_unscreened_plasma_energy_over_polarisations_eV": 3.55, "polarisation_of_plasmon_and_onset": "none, as they are those of the mean ε", "lowest_plasmon_eV": 13.4, "interband_onset_eV": null, "reflectance_percent": {"450 nm": 48, "550 nm": 49, "633 nm": 53, "650 nm": 54}, "permittivity_at_633_nm": {"ε1": -2.3, "ε2": 16}, "dip_in_reflectance": {"wavelength_nm": 410, "reflectance_percent": 41}, "interband_ε2": {"0.5 eV": 52, "0.75 eV": 31, "1 eV": 25, "1.25 eV": 39, "1.5 eV": 23, "2 eV": 16, "3 eV": 11, "5 eV": 8.5}, "plasmonic_quality_−ε1/ε2_at_633_nm": 0.14, "colour_CIELAB": {"L*": 76, "a*": 1, "b*": 3, "C*": 3}, "sunlight_absorbed_by_an_opaque_piece_percent": 44, "daylight_through_a_10_nm_film_percent": 30, "width_of_hyperbolic_range_eV": 0.0, "absorption_of_a_small_sphere_in_water_um2_per_um3": {"400 to 700 nm": 19, "700 to 1350 nm": 5.5}, "mean_interband_ε2_from_800_to_2500_nm": 33}, "structure": {"cell": {"a": 4.833, "c": 11.097}, "sites": [["Sr", "2a", 0, 0, 0], ["Ru", "2a", 0, 0, 0.3418], ["Sn", "2a", 0, 0, 0.5694], ["Sn", "4b", 0, 0.5, 0.2511]], "relaxed_in": "r²SCAN", "starting_structure": "a calculated one from the Alexandria database"}, "ground_state": {"method": "r²SCAN", "program": "dft", "energy_above_hull_meV_per_atom": 50, "magnetic_order": "none"}, "notes_on_the_results": {"notes": ["The free electrons' plasma energy is 3.66 eV (3.6 across c and 3.9 along c). The mean ε₁ first rises through zero at 0.92 eV, but with an ε₂ of 26 that is too damped to count as a plasmon. The lowest zero that is sharp, or has little loss, is the plasmon at 13.40 eV.", "Up to 8 eV, the mean ε₂ of the transitions between bands has a local peak of 39 at 1.2 eV. It is already over 1 at 0.3 eV, the lowest energy that is looked at, so no onset is given. A clear window, in which it stays under 1 just above the plasmon, is looked for only where the plasmon lies under 5 eV.", "At 633 nm, depending on the polarisation, it reflects 52% across c and 57% along c, a contrast of 5 points.", "The absorption of a small sphere of it in water has no strong, clear peak between 0.5 and 5 eV, but rises to 63 μm² per μm³ by 5 eV. The sphere's plasmon needs ε₁ near −3.5 and a small ε₂.", "From 2.16 eV to 2.97 eV, ε₁ is negative for one polarisation and positive for another, and that is the widest of several such stretches. But to count as hyperbolic it has to be larger in size than ε₂ in both, and no such range is 0.05 eV wide. Within that stretch it comes nearest at 2.60 eV, where ε is 3.2 + 13i across c and −6.6 + 9.8i along c.", "The remaining notes are on the crystal's structure and ground state.", "Another structure of this formula, one built by analogy with a form of PrRuSn₃, in space group Pm-3n, lies 50 meV per atom below the crystal."]}, "run_times": {"this_property": ["r²SCAN single point with independent-particle optics (5 atoms, 512 k-points, 82 bands, k·p interpolation between the k-points): 91 s on 4 vCPUs (Intel Xeon)."]}}